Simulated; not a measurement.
{"formula": "Mn2ZnC", "space_group": "R3m", "property": "optical response and colour of a metal", "method": {"name": "r²SCAN", "program": "dft", "known_error": "In our tests on 21 metals, its reflectance near 633 nm missed the measured one by 4 percentage points in the median, but by 19 to 28 in copper, TiN and AuAl₂, and in an earlier test by 38 in VN."}, "notes": ["The spectrum is that of independent particles, without local fields or spin–orbit coupling. The free electrons' damping isn't calculated, but taken as 0.1 eV. The transitions between bands are smeared by 0.1 eV, and their lifetimes, which would smooth peaks and dips, are left out.", "A reflectance is a flat surface's at normal incidence, and the colour is that of its mirror reflection in daylight. They and ε are means over polarisations. The film is free-standing and has that mean ε, and the sunlight is AM1.5G. The sphere is far smaller than the wavelength, and a value for a range is a mean over photon energy.", "These are the figures of the magnetic order that is given, and can change much with that order. The plasma energy and colour can be far off if the moments are false.", "The lowest plasmon is taken as the first energy at which ε₁ rises through zero with an ε₂ under 2, or under 5 if that zero is sharp. The strongest peak of energy loss can lie far higher. Over 8 eV ε₁ often grazes zero, so the plasmon can be many eV wide, and another zero could have counted. Its energy hasn't been tested against measurement.", "The remaining notes are on the crystal's structure and ground state.", "r²SCAN can give a metal moments that are too large, or that the real one lacks, and can choose the wrong order."], "caution": "The crystal's structure or ground state is in some doubt; see the notes after the results.", "structure": {"cell": {"a": 2.862, "c": 19.278}, "sites": [["Mn", "3a", 0, 0, 0], ["Mn", "3a", 0, 0, 0.2215], ["Zn", "3a", 0, 0, 0.444], ["C", "3a", 0, 0, 0.6108]], "relaxed_in": "r²SCAN", "starting_structure": "a calculated one from the Alexandria database"}, "values": {"unscreened_plasma_energy_of_free_electrons_eV": 3.35, "least_unscreened_plasma_energy_over_polarisations_eV": 2.49, "polarisation_of_plasmon_and_onset": "across c", "lowest_plasmon_eV": 13.38, "interband_onset_eV": null, "reflectance_percent": {"450 nm": 44, "550 nm": 48, "633 nm": 51, "650 nm": 52}, "permittivity_at_633_nm": {"ε1": 0.78, "ε2": 19}, "interband_ε2": {"0.5 eV": 45, "0.75 eV": 48, "1 eV": 39, "1.25 eV": 31, "1.5 eV": 22, "2 eV": 18, "3 eV": 13, "5 eV": 11}, "colour_CIELAB": {"L*": 75, "a*": 0, "b*": 3, "C*": 3}, "sunlight_absorbed_by_an_opaque_piece_percent": 45, "daylight_through_a_10_nm_film_percent": 27, "width_of_hyperbolic_range_eV": 0.0, "absorption_of_a_small_sphere_in_water_um2_per_um3": {"400 to 700 nm": 16, "700 to 1350 nm": 5.4}, "mean_interband_ε2_from_800_to_2500_nm": 37}, "ground_state": {"method": "r²SCAN", "program": "dft", "energy_above_hull_meV_per_atom": 43, "magnetic_order": "antiferromagnetic", "kind_of_order_is_decided_in_this_method": false}, "notes_on_the_results": {"notes": ["The free electrons' plasma energy is 3.35 eV (3.7 across c and 2.5 along c). The plasmon is given for light polarised across c, where the crystal conducts best. That polarisation's ε₁ first rises through zero at 0.63 eV, but with an ε₂ of 35 that is too damped to count as a plasmon. The lowest zero that is sharp, or has little loss, is the plasmon at 13.38 eV.", "Up to 8 eV, the mean ε₂ of the transitions between bands has a local peak of 14 at 3.9 eV. For light polarised across c, the ε₂ of the transitions between bands is already over 1 at 0.3 eV, the lowest energy that is looked at, so no onset is given. A clear window, in which it stays under 1 just above the plasmon, is looked for only where the plasmon lies under 5 eV.", "At 633 nm, by axis, ε is 1.4 + 23i across c and −0.40 + 8.9i along c. Depending on the polarisation, it reflects 55% across c and 41% along c, a contrast of 14 points.", "Between 0.5 and 5 eV, a small sphere of it in water absorbs with its most prominent peak at 3.36 eV, where its cross-section for each volume is 28 μm² per μm³ and ε is 0.65 + 11i for the polarisation that absorbs most. By 5 eV that cross-section has risen further, to 51. The sphere's plasmon needs ε₁ near −3.5 and a small ε₂.", "From 3.96 eV to 4.91 eV, ε₁ is negative for one polarisation and positive for another, and that is the widest of several such stretches. But to count as hyperbolic it has to be larger in size than ε₂ in both, and no such range is 0.05 eV wide. Within that stretch it comes nearest at 4.46 eV, where ε is −2.1 + 13i across c and 2.6 + 15i along c.", "The remaining notes are on the crystal's structure and ground state.", "Another structure of this formula, one from OQMD in space group P6_3/mmc, lies 23 meV per atom below the crystal.", "The magnetic order is undecided, since the lowest states are too close to rank with confidence."]}, "run_times": {"this_property": ["r²SCAN single point with independent-particle optics (8 atoms, 1,323 k-points, 98 bands, k·p interpolation between the k-points, spin-polarised): 82 s on 16 vCPUs (Intel Xeon)."]}}